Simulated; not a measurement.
{"formula": "Sr3La4O9", "space_group": "R3", "property": "electronic permittivity and Born charges", "method": {"name": "HSE06 perturbation theory, with the ions held, on the structure from r²SCAN", "program": "dft", "known_error": "In our tests of HSE06 on 19 crystals without moments, the electronic permittivity was typically 2% from the measured one, and at worst 35% too low."}, "notes": ["The indices and the reflectance, at normal incidence, hold well below the gap and above the vibrations, and the polarisability is by Clausius and Mossotti's relation. A single permittivity is a mean over directions, and the single index and the reflectance follow from the mean electronic permittivity. The principal indices are listed lowest first, and the birefringence is their spread.", "Tensors have x along a and y in the plane of a and b, and a Born tensor is that of the atom at its site's listed position, with a row for each direction of the field. An element's sites are numbered in the structure's order.", "The structure's stability wasn't tested in HSE06.", "The remaining notes are on the crystal's structure and ground state.", "The gap in r²SCAN is typically 20 to 30% too narrow, by our tests."], "values": {"electronic_permittivity": 3.57, "refractive_index": 1.89, "principal_refractive_indices": [1.884, 1.891, 1.891], "birefringence": 0.007, "reflectance_below_the_gap": 0.095, "electronic_polarisability_Å3_per_formula_unit": 32.8, "electronic_permittivity_tensor": [[3.58, 0, 0], [0, 3.58, 0], [0, 0, 3.55]], "born_charges_e": [{"site": "Sr1", "mean": 2.42, "tensor": [[2.49, 0.06, 0], [-0.06, 2.49, 0], [0, 0, 2.28]]}, {"site": "Sr2", "mean": 2.39, "tensor": [[2.57, -0.04, 0], [0.04, 2.57, 0], [0, 0, 2.04]]}, {"site": "Sr3", "mean": 2.41, "tensor": [[2.58, -0.04, 0], [0.04, 2.58, 0], [0, 0, 2.07]]}, {"site": "La1", "mean": 4.07, "tensor": [[3.78, -0.25, 0], [0.25, 3.78, 0], [0, 0, 4.67]]}, {"site": "La2", "mean": 3.79, "tensor": [[3.63, -0.16, 0], [0.16, 3.63, 0], [0, 0, 4.11]]}, {"site": "La3", "mean": 3.72, "tensor": [[3.94, 0.15, 0], [-0.15, 3.94, 0], [0, 0, 3.29]]}, {"site": "La4", "mean": 4.04, "tensor": [[4.01, 0.27, 0], [-0.27, 4.01, 0], [0, 0, 4.11]]}, {"site": "O1", "mean": -2.52, "tensor": [[-2.82, -0.48, 0.73], [-0.48, -2.22, 0.16], [0.71, 0.12, -2.51]]}, {"site": "O2", "mean": -2.56, "tensor": [[-2.85, -0.55, 0.36], [-0.55, -2.32, 0.64], [0.25, 0.59, -2.5]]}, {"site": "O3", "mean": -2.54, "tensor": [[-2.1, -0.02, -0.17], [-0.03, -3.03, -0.8], [-0.17, -0.85, -2.5]]}]}, "structure": {"cell": {"a": 6.197, "c": 26.864}, "sites": [["Sr", "3a", 0, 0, 0], ["Sr", "3a", 0, 0, 0.1804], ["Sr", "3a", 0, 0, 0.5676], ["La", "3a", 0, 0, 0.3085], ["La", "3a", 0, 0, 0.4365], ["La", "3a", 0, 0, 0.7412], ["La", "3a", 0, 0, 0.8727], ["O", "9b", 0.0002, 0.6186, 0.1522], ["O", "9b", 0.0206, 0.6443, 0.0376], ["O", "9b", 0.0496, 0.3376, 0.9239]], "relaxed_in": "r²SCAN", "starting_structure": "a calculated one from the Alexandria database"}, "ground_state": {"method": "r²SCAN", "program": "dft", "energy_above_hull_meV_per_atom": 113, "magnetic_order": "none"}, "notes_on_the_results": {"notes": ["The remaining notes are on the crystal's structure and ground state.", "Another structure of this formula, one from the Materials Project in space group Cc, lies 74 meV per atom below the crystal."]}, "run_times": {"this_property": ["HSE06 single point (16 atoms, 16 k-points): 8 s on 16 vCPUs (AMD EPYC).", "HSE06 DFPT permittivity and Born charges with their ground state (16 atoms, 16 k-points, further k-points of its own for the field's response): 76 s on 16 vCPUs (Intel Xeon).", "Together these used 22 vCPU-minutes."]}}